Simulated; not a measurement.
{"formula": "Fe2PdAu", "space_group": "P4/mmm", "property": "orbital make-up of the electronic states", "method": {"name": "r²SCAN, with Löwdin's projections of the states", "program": "our DFT code", "known_error": "In our tests on 61 crystals, our DFT code and VASP agreed within 0.05 eV on a centre and 1 point on a share nine times in ten, but another choice of orbitals often changes a share by 10 to 60% of itself, and typically moves a centre by 0.1 eV, or by 0.3 for an early metal's d and 0.7 for a metal's p."}, "notes": ["Our DFT code projects the states on free atoms' orbitals, made orthogonal by Löwdin's method, and our own script averages over energy, so counts and shares are approximate.", "A shell's centre is the mean energy of the middle 80% of its filled states, over all its element's atoms, and its marks are the means around their 10% and 90% points. Its count includes its share of the bonds, so a formally empty shell has one too.", "Energies are from the Fermi level, and states are counted down to −12 eV. A shell may have gaps between its marks, so its centre is a mean and needn't be a level. Weight in a distant band can pull a mark far out, and the centre too.", "Densities of states are of both spins, and are converged to about 5%, except beside narrow peaks and in dips. Those at the Fermi level are averaged over about 0.1 eV, so beside a steep edge they take in its tail.", "The rest of the states lies in shells that aren't named, such as most elements' outer s, or in no orbital, as between the atoms. Most metals' empty p shells aren't projected on, so their neighbours' counts and shares take in part of that weight.", "These states are calculated without spin–orbit coupling, which would split Au 5d.", "The remaining notes are on the crystal's structure and ground state.", "r²SCAN puts the magnetic metals Cr, Fe and Co too low in energy beside many of their compounds, so one that has been made can seem unstable, most of all where that element is among its competing phases.", "r²SCAN can give a metal moments that are too large, or that the real one lacks, and can choose the wrong order."], "structure": {"cell": {"a": 3.831, "c": 3.898}, "sites": [["Fe", "2e", 0, 0.5, 0.5], ["Pd", "1a", 0, 0, 0], ["Au", "1c", 0.5, 0.5, 0]], "relaxed_in": "r²SCAN", "starting_structure": "a calculated one from the Alexandria database"}, "values": {"filled_shells": {"Fe 3d": {"electrons_per_atom": 6.6, "centre_eV": -3.15, "lower_mark_eV": -5.3, "upper_mark_eV": -0.8}, "Pd 4d": {"electrons_per_atom": 9.4, "centre_eV": -3.5, "lower_mark_eV": -6.0, "upper_mark_eV": -1.9}, "Au 5d": {"electrons_per_atom": 9.6, "centre_eV": -5.4, "lower_mark_eV": -6.6, "upper_mark_eV": -2.7}}, "states_at_the_fermi_level_per_eV_per_atom": 0.57, "mean_states_per_eV_per_atom_in_ranges_from_the_fermi_level": {"−1.5 to 0 eV": 0.68, "−0.3 to 0 eV": 0.57, "0 to 0.3 eV": 0.57, "0 to 1.5 eV": 0.89}, "shares_at_the_fermi_level_percent": {"Fe 3d": 65, "Pd 4d": 11, "Au 5d": 5, "the rest": 19}, "states_at_the_fermi_level_per_eV_per_atom_of_its_element": {"Fe 3d": 0.74, "Pd 4d": 0.24, "Au 5d": 0.12}}, "ground_state": {"method": "r²SCAN", "program": "our DFT code", "energy_above_hull_meV_per_atom": 51, "magnetic_order": "ferromagnetic"}, "notes_on_the_results": {"notes": ["Within 1.5 eV of the Fermi level the density of states, per eV and atom and averaged over about 0.1 eV, is highest (1.46) at +1.35 eV. Within 1.5 eV of the Fermi level it is lowest (0.53) at the lower end of that range."]}, "run_times": {"this_property": ["Our DFT code, r²SCAN single point with density of states (4 atoms, 9×9×9 k-mesh, 17×17×17 k-mesh for the density of states, spin-polarised): 53 s on 4 vCPUs (Intel Xeon)."]}}